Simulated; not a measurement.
{"formula": "Cr2B", "space_group": "Fddd", "property": "magnetic ground state among collinear orders", "method": {"name": "r²SCAN", "program": "dft", "known_error": "On metals of V to Ni other than oxides and halides in our tests, it told rightly whether a magnet has a net moment or is an antiferromagnet in 82 of 96, made strong magnets' net moments 14% too large on average, and gave moments to 13 of 22 that have no magnetic order."}, "notes": ["The moments are spins alone, and a site's is that within a sphere whose radius is about 0.4 of its atom's shortest bond.", "A label such as Cr1 counts that element's sites, in the structure's order.", "r²SCAN puts the magnetic metals Cr, Fe and Co too low in energy beside many of their compounds, so one that has been made can seem unstable, most of all where that element is among its competing phases.", "r²SCAN can give a metal moments that are too large, or that the real one lacks, and can choose the wrong order."], "caution": "Some of these results are doubtful; see the notes after them.", "values": {"magnetic_order": "antiferromagnetic", "kind_of_order_is_decided_in_this_method": true, "net_moment_μB_per_formula_unit": 0.0, "site_moments_μB": {"Cr1": [1.15, -1.15], "Cr2": [0.71, -0.71]}, "list_of_orders": [{"order": "spins opposed in all of the Cr1–Cr1 pairs at 2.41 Å (0.9 μB on only half of the Cr)", "energy_meV_per_magnetic_atom": -7.9}, {"order": "no moments", "energy_meV_per_magnetic_atom": 0}]}, "structure": {"origin_choice": 2, "cell": {"a": 4.228, "b": 7.338, "c": 14.582}, "sites": [["Cr", "16f", 0.125, 0.2908, 0.125], ["Cr", "16g", 0.125, 0.125, 0.5412], ["B", "16g", 0.125, 0.125, 0.2505]], "relaxed_in": "r²SCAN", "starting_structure": "a calculated one from the Materials Project"}, "measured": ["Measurements find no magnetic order, down to 2 K, by magnetisation measurements, on a polycrystal (Schoop et al., arXiv:1406.4527, 2014)."], "ground_state": {"method": "r²SCAN", "program": "dft", "energy_above_hull_meV_per_atom": 58}, "notes_on_the_results": {"notes": ["By their coarse meshes of k-points, the list's energies can be several meV off.", "Spins are opposed in all of the Cr1–Cr1 pairs at 2.43 Å and in all of the Cr2–Cr2 pairs at 2.44 Å.", "This is the lowest state found from 17 collinear starts. The list's distances and energies, per Cr, are from rougher runs with fewer k-points, on the structure relaxed from parallel spins. The order that ends lowest has all of Cr1–Cr1 at 2.41 Å and all of Cr2–Cr2 at 2.41 Å opposed. With the two compared states relaxed and with the full k-points, this state lies 11.3 meV per Cr below the state without moments. The order that is lowest in the list ends 1.1 meV per Cr above this one.", "In its magnetic order, a distortion shifts atoms by up to 0.02 Å, which is averaged out in the structure that is given."]}}